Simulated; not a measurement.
{"formula": "MnNbVSe4", "space_group": "Cm", "property": "phonon spectrum", "method": {"name": "harmonic phonons by finite displacements in r²SCAN", "program": "Our DFT code for the forces and phonopy 4.13 for the interpolation, with our own scripts for the force constants and sums", "known_error": "In our tests of r²SCAN, 11 of 136 crystals with a measured structure had an imaginary mode, and in 7 crystals whose lowest mode was at 20i to 73i cm⁻¹, VASP's lay within 9 cm⁻¹ of it."}, "notes": ["The force constants are from frozen waves at 8 distinct wavevectors, on a superlattice that is at least 7 Å across.", "Its magnetic state has less symmetry than its space group, as has any distortion that comes with it, which can split modes, and where it makes two kinds of one named point, the softer is listed.", "The electrons are smeared by 0.15 eV, which weakens any anomaly that comes from the Fermi surface.", "The zone's boundary is listed only where a wave doubles the cell.", "The k-points can move a metal's low modes far: in our tests a denser mesh raised one by half in one metal, and made a large imaginary one real in another.", "The dispersion's lines are in the reciprocal axes of the conventional cell, and run from Γ up to the wave that doubles the primitive cell. A point with * is interpolated, which is least sure for the lowest branches, and can make a real mode imaginary. On a superlattice under 10 Å across, a low mode with * can be off by half or more, as one was in our test of HfVGe. The moments make some equivalent directions unlike. Each line is only one of those, and its indices don't say which.", "A negative frequency is an imaginary one.", "Wavevectors q are in the reciprocal axes of the conventional cell.", "The remaining notes are on the crystal's structure and ground state.", "r²SCAN can give a metal moments that are too large, or that the real one lacks, and can choose the wrong order."], "caution": "Some of these results are doubtful; see the notes after them.", "values": {"has_imaginary_modes": true, "most_imaginary_frequency_cm-1": -88, "most_imaginary_at": "q = (1/2, 1/2, 0)", "highest_frequency_cm-1": 296, "optical_frequencies_at_gamma_cm-1": [96, 104, 109, 118, 125, 136, 152, 156, 160, 176, 187, 208, 209, 220, 236, 237, 253, 291], "frequencies_at_zone_boundary_cm-1": {"q = (1/2, 1/2, 0)": [-88, 88, 90, 96, 102, 112, 119, 137, 138, 156, 164, 171, 173, 178, 198, 207, 214, 217, 223, 256, 263], "q = (1/2, 1/2, 1/2)": [-79, 69, 81, 105, 107, 115, 128, 132, 140, 146, 156, 163, 173, 185, 204, 205, 210, 216, 219, 264, 271], "q = (1, 0, 0)": [46, 58, 79, 81, 84, 96, 116, 133, 140, 147, 156, 163, 173, 185, 191, 208, 220, 237, 243, 253, 296], "q = (1, 0, 1/2)": [55, 55, 73, 83, 90, 106, 107, 113, 140, 150, 162, 168, 179, 189, 199, 210, 222, 236, 245, 254, 284], "q = (0, 0, 1/2)": [61, 67, 69, 78, 96, 107, 112, 117, 149, 154, 155, 156, 171, 180, 193, 212, 221, 237, 249, 258, 282]}, "dispersion_cm-1": {"(ζ, 0, 0)": {"ζ = 0": [0, 0, 0, 96, 104, 109, 118, 125, 136, 152, 157, 160, 176, 187, 207, 209, 220, 236, 237, 253, 291], "ζ = 1/4*": [15, 17, 27, 95, 103, 109, 118, 122, 139, 151, 155, 160, 179, 185, 204, 209, 220, 237, 238, 253, 292], "ζ = 1/2*": [30, 34, 52, 90, 98, 105, 116, 123, 142, 150, 154, 161, 180, 185, 197, 209, 220, 237, 240, 253, 294], "ζ = 3/4*": [41, 50, 71, 85, 89, 99, 116, 129, 141, 148, 155, 163, 175, 186, 191, 208, 220, 237, 242, 253, 295], "ζ = 1": [46, 58, 79, 81, 84, 96, 116, 133, 140, 147, 156, 163, 173, 185, 191, 208, 220, 237, 243, 253, 296]}, "(0, ζ, 0)": {"ζ = 0": [0, 0, 0, 96, 104, 109, 118, 125, 136, 152, 157, 160, 176, 187, 207, 209, 220, 236, 237, 253, 291], "ζ = 1/4*": [25, 55, 67, 97, 103, 118, 120, 130, 139, 146, 150, 162, 171, 187, 194, 214, 220, 226, 233, 251, 279], "ζ = 1/2*": [-84, 85, 95, 97, 102, 112, 123, 137, 139, 152, 163, 168, 174, 181, 197, 209, 212, 216, 224, 256, 263], "ζ = 3/4*": [-12, 68, 77, 85, 99, 110, 123, 126, 150, 154, 159, 169, 176, 179, 186, 209, 214, 226, 235, 249, 282], "ζ = 1": [46, 58, 79, 81, 84, 96, 116, 133, 140, 147, 156, 163, 173, 185, 191, 208, 220, 237, 243, 253, 296]}, "(0, 0, ζ)": {"ζ = 0": [0, 0, 0, 96, 104, 109, 118, 125, 136, 152, 157, 160, 176, 187, 207, 209, 220, 236, 237, 253, 291], "ζ = 1/8*": [17, 21, 31, 95, 99, 109, 117, 128, 137, 152, 156, 159, 177, 185, 205, 210, 221, 236, 238, 254, 290], "ζ = 1/4*": [35, 40, 60, 87, 92, 109, 115, 125, 144, 152, 156, 158, 179, 180, 200, 210, 221, 237, 243, 256, 287], "ζ = 3/8*": [51, 57, 75, 84, 87, 107, 111, 122, 148, 153, 155, 157, 174, 180, 195, 211, 222, 237, 247, 257, 284], "ζ = 1/2": [61, 67, 69, 78, 96, 107, 112, 117, 149, 154, 155, 156, 171, 180, 193, 212, 221, 237, 249, 258, 282]}}, "density_of_states": {"bin_width_cm-1": 20, "percent_of_modes": [0, 1, 3, 5, 9, 10, 9, 11, 11, 9, 11, 8, 5, 3, 2], "percent_imaginary": 2.2}, "mean_frequency_cm-1": null, "zero_point_energy_meV_per_atom": null, "vibrational_entropy_J_per_K_mol_atoms": null, "isochoric_heat_capacity_J_per_K_mol_atoms": null}, "structure": {"cell": {"a": 13.797, "b": 3.603, "c": 6.369, "beta": 115.56}, "sites": [["Mn", "2a", 0, 0, 0], ["Nb", "2a", 0.2528, 0, 0.2898], ["V", "2a", 0.7463, 0, 0.698], ["Se", "2a", 0.115, 0, 0.4513], ["Se", "2a", 0.3617, 0, 0.0097], ["Se", "2a", 0.6379, 0, 0.9614], ["Se", "2a", 0.8871, 0, 0.5385]], "relaxed_in": "r²SCAN", "starting_structure": "a calculated one from the Open Quantum Materials Database"}, "ground_state": {"method": "r²SCAN", "program": "our DFT code", "energy_above_hull_meV_per_atom": 73, "magnetic_order": "antiferromagnetic"}, "notes_on_the_results": {"notes": ["The imaginary modes weren't calculated again with more k-points, although too few can make one where the bands are steep.", "There are imaginary modes at 4 of the 8 wavevectors that were calculated. The lowest calculated mode is 88i cm⁻¹ at q = (1/2, 1/2, 0). It has 71% of its kinetic energy on Nb and 24% on Se. Nb moves furthest. So in r²SCAN the crystal would distort at 0 K, but that functional can invent such a mode in a magnetic metal. In our test it gave a stable ferromagnet (hcp Co) a mode of about 250i cm⁻¹ in two codes, where PBEsol has a real one at 266 cm⁻¹.", "The sums over the modes don't count as values, since they need every mode to be real. With every imaginary mode, which is 2.2% of all, taken as a real one of the same size, the sums over the zone give a mean frequency of 158 cm⁻¹, a zero-point energy of 29.5 meV per atom, and at 298 K an entropy of 34.8 and a heat capacity of 23.6 J/(K·mol of atoms).", "It's calculated as a metal, without LO–TO splitting, so if the real crystal has a gap, the top of each band of modes may be too low.", "The forces are those of its calculated antiferromagnetic order at 0 K.", "The remaining notes are on the crystal's structure and ground state.", "In its magnetic order, a distortion strains the crystal by up to 0.3% and shifts atoms by up to 0.02 Å, which is averaged out in the structure that is given.", "The ground state's bands, in r²SCAN, touch or overlap only slightly, and that functional can close a real gap."]}, "run_times": {"this_property": ["Our DFT code, r²SCAN single point, 190 runs (spin-polarised): from 69 s (14 atoms, 384 k-points) to 5.1 min (28 atoms, 192 k-points) on 16 vCPUs (AMD EPYC), summing to 8.4 h.", "phonopy, phonon spectrum and thermal properties from given force constants (7 atoms): 2 s on 4 vCPUs (Intel Xeon).", "phonopy, phonon density of states from given force constants (7 atoms): 2 s on 4 vCPUs (Intel Xeon).", "phonopy, phonon dispersion from given force constants (7 atoms): 1 s on 4 vCPUs (Intel Xeon).", "Together these used 135 vCPU-hours."]}}